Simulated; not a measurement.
{"formula": "Na8EuSn6", "space_group": "P2_1/m", "property": "magnetic ground state among collinear orders", "method": {"name": "r²SCAN", "program": "dft", "known_error": "On compounds whose moments are Eu's in our tests, it told rightly whether a magnet has a net moment or is an antiferromagnet in 40 of 65, gave a net moment to 25 of the 51 antiferromagnets, and gave moments to all 6 that have no magnetic order. Its competing phases and elements may have used any of our builds. Put on one zero, their energies agreed within 0.13 meV per atom in nine of ten, but about one magnetic run in fifty ended in another state."}, "notes": ["The moments are spins alone, and a site's is that within a sphere whose radius is about 0.4 of its atom's shortest bond.", "The values with spin–orbit coupling rest on a further run, with no atom moved and the spins started along c. All the others leave it out.", "r²SCAN puts Eu's filled 4f levels too high, which narrows the gap of a compound of divalent Eu or closes it, and its volume can be 5% too small.", "r²SCAN can choose the wrong magnetic order in a metal."], "caution": "Some of these results are doubtful; see the notes after them.", "structure": {"cell": {"a": 12.779, "b": 5.075, "c": 15.936, "beta": 114.36}, "sites": [["Na", "2e", 0.0911, 0.25, 0.2302], ["Na", "2e", 0.114, 0.25, 0.9849], ["Na", "2e", 0.213, 0.25, 0.6211], ["Na", "2e", 0.3948, 0.25, 0.4359], ["Na", "2e", 0.4168, 0.25, 0], ["Na", "2e", 0.6771, 0.25, 0.4411], ["Na", "2e", 0.7116, 0.25, 0.191], ["Na", "2e", 0.929, 0.25, 0.6231], ["Eu", "2e", 0.3676, 0.25, 0.2051], ["Sn", "2e", 0.4644, 0.25, 0.8221], ["Sn", "2e", 0.4806, 0.25, 0.6479], ["Sn", "2e", 0.6998, 0.25, 0.9652], ["Sn", "2e", 0.7183, 0.25, 0.6783], ["Sn", "2e", 0.849, 0.25, 0.8712], ["Sn", "2e", 0.9505, 0.25, 0.434]], "relaxed_in": "r²SCAN", "starting_structure": "a calculated one from the Open Quantum Materials Database"}, "values": {"magnetic_order": "antiferromagnetic", "kind_of_order_is_decided_in_this_method": true, "net_moment_μB_per_formula_unit": 0.0, "site_moments_μB": {"Eu": [6.91, -6.91]}, "with_spin_orbit": {"sizes_of_spin_moments_μB": {"Eu": 6.86}}, "without_it_on_the_same_k_points": {"sizes_of_spin_moments_μB": {"Eu": 6.91}}, "list_of_orders": [{"order": "the ground state's order (spins opposed in all of the Eu–Eu pairs at 5.07 Å, half at 8.88 Å, half at 8.94 Å and half at 9.32 Å)", "energy_meV_per_magnetic_atom": -19.1}, {"order": "spins opposed in none of the Eu–Eu pairs at 5.07 Å, all at 8.88 Å, none at 8.94 Å and none at 9.32 Å", "energy_meV_per_magnetic_atom": -0.1}, {"order": "spins opposed in none of the Eu–Eu pairs at 5.07 Å, none at 8.88 Å, none at 8.94 Å and all at 9.32 Å", "energy_meV_per_magnetic_atom": -0.1}, {"order": "parallel spins", "energy_meV_per_magnetic_atom": 0}]}, "ground_state": {"method": "r²SCAN", "program": "dft", "energy_above_hull_meV_per_atom": 9}, "notes_on_the_results": {"notes": ["By their coarse meshes of k-points, the list's energies can be several meV off.", "The crystal's relaxation moved far from the starting structure.", "Spins are opposed in all of the Eu–Eu pairs at 5.07 Å. The spins form alternating (210) layers, 3.8 Å apart.", "This is the lowest state found from 15 collinear starts. The list's distances and energies, per Eu, are from rougher runs with fewer k-points, on one structure close to the final one. With the two compared states relaxed and with the full k-points, this state lies 14.0 meV per Eu below parallel spins. The list leaves out further states, from +0.1 up.", "Spin–orbit coupling takes the ground state's density of states at the Fermi level from 0.17 to 0.30 per eV per atom."]}}